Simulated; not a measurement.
{"formula": "Sc2Co5GaB2", "space_group": "P4/mbm", "property": "a calculation that gave no result", "of": {"calculation": "magnetocrystalline anisotropy", "settings": {"functional": "r2SCAN", "self-consistent": false}}, "method": {"name": "magnetocrystalline anisotropy, for the crystal as relaxed in r²SCAN", "program": "dft"}, "notes": ["The remaining notes are on the crystal's structure and ground state.", "r²SCAN can give a metal moments that are too large, or that the real one lacks, and can choose the wrong order."], "structure": {"cell": {"a": 8.716, "c": 2.917}, "sites": [["Sc", "4g", 0.1763, 0.6763, 0], ["Co", "2c", 0, 0.5, 0.5], ["Co", "8j", 0.0691, 0.2223, 0.5], ["Ga", "2a", 0, 0, 0], ["B", "4g", 0.3794, 0.8794, 0]], "relaxed_in": "r²SCAN", "starting_structure": "a calculated one from the Alexandria database"}, "ground_state": {"method": "r²SCAN", "program": "dft", "energy_above_hull_meV_per_atom": 0, "magnetic_order": "antiferromagnetic"}, "notes_on_the_results": {"notes": ["The anisotropy is not settled, since the spins' response to spin–orbit coupling comes out unstable. An unstable response may be the method's fault, or the calculated collinear order may be no minimum."]}, "run_times": {"this_calculation": ["r²SCAN single point with force-theorem magnetic anisotropy, stopped by an error, 3 runs (20 atoms, 162 k-points, spin-polarised): 3.5 to 6.0 min each on 16 vCPUs, summing to 14 min."]}}